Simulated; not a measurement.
{"formula": "NbC", "space_group": "Fm-3m", "property": "the optical frequencies, with the atoms that move in each", "method": {"name": "lattice dynamics at Γ, starting from the crystal as relaxed in optB88-vdW", "program": "VASP 6.6.1", "run_in": "optB88-vdW", "as_run": ["VASP calculated the vibrations at Γ from displacements in optB88-vdW, for the relaxed crystal."], "in_general": "The harmonic frequencies at the zone centre of the primitive cell are calculated in the ground state's own method and magnetic order, for a metal or an insulator. They leave out the longitudinal shift, anharmonicity and the rest of the zone, so they can't show that a crystal is stable. Against 15 or more crystals' measurements, r²SCAN's and HSE06's highest frequency was typically 2 or 3% off, more if soft. Our DFT code gives the force constants, or VASP the forces on displaced atoms, from which our own scripts take them. The scripts impose the crystal's symmetry and the acoustic sum rule, and find the modes."}, "notes": ["VASP calculated the vibrations at Γ from displacements in optB88-vdW, for the relaxed crystal."], "values": {"lowest_optical_vibration_at_Γ_in_cm⁻¹": 513, "highest_vibration_at_Γ_without_the_longitudinal_shift_in_cm⁻¹": 513}, "structure": {"cell": {"a": 4.492}, "sites": [["Nb", "4a", 0, 0, 0], ["C", "4b", 0.5, 0.5, 0.5]], "relaxed_in": "optB88-vdW", "starting_structure": "a measured one from the Crystallography Open Database"}, "notes_on_the_results": {"notes": ["Optical vibrations at Γ in cm⁻¹: 513 (×3). Its kinetic energy is 89% C and 11% Nb.", "Each element's frequency in cm⁻¹, if one of its atoms moved in every primitive cell, all in step, with the other atoms held, as a root mean square over sites and directions: Nb 174 and C 483. That leaves out the forces between an atom and its own copies, the nearest 3.2 Å away, so an atom that moved alone could be far faster. The root mean square of all the frequencies at Γ, with the three acoustic ones as zero, is 363 cm⁻¹."]}, "run_times": {"this_calculation": ["VASP, optB88-vdW forces in one displaced cell for Γ phonons, 2 runs (2 atoms, 21×21×21 k-mesh): 1.9 to 2.0 min each on 16 vCPUs (Intel Xeon)."]}}